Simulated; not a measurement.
{"formula": "CdS", "space_group": "R3m", "property": "surface energy and band edges", "of": {"face": "(0 1 -1 2)", "terminations": ["half a plane of S, with Cd at 0.97 Å and Cd at 1.36 Å beneath it as cut", "half a plane of S, with Cd at 0.58 Å beneath it as cut"]}, "method": {"name": "r²SCAN+rVV10 on a slab, with HSE06 for the band edges that are marked so", "program": "dft", "known_error": "In our tests on ten faces, ionisation energies were on average 0.4 eV off in HSE06 and 0.8 in r²SCAN, and up to 1.1 and 1.7 too low (MgO), and seven faces' affinities 0.3 and 0.4 eV off on average, and up to 0.9 and 1.2; the surface energy is untested."}, "notes": ["The band edges are the crystal's own, and leave out the face's states in the gap, which either side may hold.", "The cut leaves half of one plane on each side, and a face that ends in a whole plane can have very different values.", "The cut breaks 9.3 Cd–S (2.53 to 2.54 Å) bonds per nm², for the two new faces together.", "The slab's two sides differ, so its energy and stress are their means, and any pair of numbers is in the order of the terminations.", "The slab is bare and stoichiometric. A learned potential (PET-OMat) chose its cut and starting positions, from which r²SCAN+rVV10 relaxed it, with its middle held. A reconstruction may have been missed.", "The remaining notes are on the crystal's structure and ground state.", "The gap in r²SCAN+rVV10 is typically 20 to 30% too narrow, by our tests."], "caution": "Some of these results are doubtful; see the notes after them.", "structure": {"cell": {"a": 4.141, "c": 30.343}, "sites": [["Cd", "3a", 0, 0, 0], ["Cd", "3a", 0, 0, 0.2221], ["Cd", "3a", 0, 0, 0.4444], ["S", "3a", 0, 0, 0.0836], ["S", "3a", 0, 0, 0.3057], ["S", "3a", 0, 0, 0.528]], "relaxed_in": "r²SCAN+rVV10", "starting_structure": "a calculated one from the Alexandria database", "slab": {"atoms": 72, "thickness_A": 20.9, "surface_cell": {"a": 8.28, "b": 10.39, "gamma": 90.0}}}, "values": {"mean_surface_energy_J_per_m2": 0.8, "ionisation_energy_eV": [6.6, 6.82], "electron_affinity_eV": [5.02, 5.24], "ionisation_energy_hse06_eV": [6.97, 7.21], "electron_affinity_hse06_eV": [4.77, 5.01], "filled_surface_states_above_valence_top_eV": 0.85, "mean_tensile_surface_stress_averaged_over_directions_N_per_m": 0.1, "outer_atoms_move_out_from_slab_middle_A": [{"S": 0.32}, {"S": 0.43}]}, "measured": ["Measured on CdS (P63mc): electron affinity 4.8 eV (single crystal, photoemission).", "Measured on CdS (P63mc): electron affinity 4.5 eV.", "Measured on CdS (P63mc): electron affinity 4.5 eV (n-type).", "Measured on CdS (P63mc): electron affinity 4.5 eV (approximate value).", "Measured on CdS (P63mc): ionisation energy 7.26 eV (photoemission).", "Measured on CdS (phase not stated): ionisation energy 7.26 eV (photothreshold).", "Measured on CdS (P63mc): ionisation energy 7.21 eV."], "ground_state": {"method": "r²SCAN+rVV10", "program": "dft", "energy_above_hull_meV_per_atom": 0, "magnetic_order": "none"}, "notes_on_the_results": {"notes": ["Relaxing forms new Cd–S bonds of 2.69 Å in place of severed ones.", "It moves Cd atoms by up to 1.4 Å, so the values are of a face that has rearranged, and may no longer end as it was cut.", "Another cut of this face gives 0.75 J/m², as the mean of its two sides."]}, "run_times": {"this_property": ["The learned potential PET-OMat, first guess at the structure, which DFT may not use (6 atoms): 7 s on 4 vCPUs (AMD EPYC).", "The learned potential PET-OMat, screening and relaxations of candidate slabs, 4 runs (at most 128 atoms): from 48 s (1 face) to 3.4 min (14 faces) on 16 vCPUs, summing to 6.2 min.", "r²SCAN+rVV10 relaxation in a fixed cell, 10 runs (cell with vacuum): from 21 s (48 atoms, 6 k-points, 4 steps) to 3.1 min (72 atoms, 9 k-points, 6 steps) on 16 vCPUs, summing to 9.6 min.", "r²SCAN+rVV10 single point, 24 runs: from 11 s (30 atoms, 10 k-points, cell with vacuum) to 3.5 min (42 atoms, 70 k-points, cell with vacuum) on 16 vCPUs, summing to 24 min.", "r²SCAN+rVV10 single point, 7 runs: from 4 s (6 atoms, 70 k-points) to 24 s (12 atoms, 42 k-points) on 4 vCPUs, summing to 88 s.", "r²SCAN+rVV10 single point with band energies, 5 runs (cell with vacuum): from 72 s (42 atoms, 10 k-points, bands at 21 k-points) to 3.0 min (48 atoms, 6 k-points, bands at 17 k-points) on 16 vCPUs, summing to 11 min.", "r²SCAN+rVV10 single point with band energies, 2 runs (6 atoms, bands at 1 k-point): 3 s (100 k-points) and 3 s (50 k-points) on 4 vCPUs (AMD EPYC).", "HSE06 single point, 6 runs: from 6 s (6 atoms, 100 k-points) to 4.0 min (48 atoms, 4 k-points, cell with vacuum) on 16 vCPUs, summing to 10 min.", "Together these used 16 vCPU-hours.", "These runs were for 6 cuts of its faces together."]}}